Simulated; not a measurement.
{"formula": "La5Co2Au2", "space_group": "P-1", "property": "relaxed structure and formation energy", "method": {"name": "r²SCAN", "program": "our DFT code", "known_error": "On magnetic metals in our tests, it missed measured formation enthalpies by 0.08 eV per atom and volumes by 2% on average. Its competing phases and elements may have used any of our builds. Put on one zero, their energies agreed within 0.13 meV per atom in nine of ten, but about one magnetic run in fifty ended in another state."}, "notes": ["A learned potential took the relaxation's first steps, and DFT finished it. No distortion of lower symmetry was looked for, except any that an order of spins or orbitals brings, so the crystal may be unstable against one.", "The values with spin–orbit coupling rest on a further run, with no atom moved and the spins started along c. All the others leave it out. In our tests on six compounds, our DFT code and VASP differed by 0.01 eV per atom on average in the coupling's effect on the formation energy.", "The hull is built from a list of measured and predicted phases of these elements, in the same method. Most of those were relaxed by a learned potential and then loosely by DFT, which in a few left the potential's cell as it was.", "In our tests the cohesive energies of 22 transition metals missed by 0.4 eV per atom on average, and a compound carries its elements' errors in proportion.", "The states at the Fermi level are averaged over about 0.1 eV.", "A label such as La1 counts that element's sites, in the structure's order.", "The formation energy is relative to double hcp La, ferromagnetic fcc Co (lower in r²SCAN than its usual form) and fcc Au.", "Our list of phases has no other structure of this formula, so none was compared.", "r²SCAN puts the magnetic metals Cr, Fe and Co too low in energy beside many of their compounds, so one that has been made can seem unstable, most of all where that element is among its competing phases. In our tests, the formation energies of CoSb, Co₂P, Zr₂Co, HfCo₂, FeGe, FeSi and Cr₃Si lay about 0.1 to 0.2 eV per atom above measured ones, but those of Pt's alloys with Cr or Fe (CrPt₃, FePt, FePt₃ and Fe₃Pt) lay about as far below.", "r²SCAN can give a metal moments that are too large, or that the real one lacks, and can choose the wrong order."], "values": {"formation_energy_eV_per_atom": -0.348, "energy_above_hull_meV_per_atom": 93, "cohesive_energy_eV_per_atom": 4.34, "band_gap_eV": 0.0, "states_at_fermi_level_per_eV_per_atom": 0.76, "unenhanced_sommerfeld_coefficient_mJ_per_K2_per_mol_of_atoms": 1.79, "density_g_per_cm3": 8.4, "volume_Å3_per_atom": 26.48, "magnetic_order": "antiferromagnetic", "kind_of_order_is_decided_in_this_method": true, "net_moment_μB_per_formula_unit": 0.0, "formation_energy_with_spin_orbit_eV_per_atom": -0.361, "band_gap_with_spin_orbit_eV": 0.0, "states_at_fermi_level_with_spin_orbit_per_eV_per_atom": 0.75, "dimensions_of_bonding": 3, "is_polar": false, "nearest_neighbours_Å": {"Co–Co": 2.25, "La–Co": 2.9, "La–Au": 3.1}, "neighbours": {"La1 and La2": "4 Co at 3.10 to 3.18 Å, 8 La at 3.40 to 3.68 Å and 2 Au at 3.53 to 3.54 Å", "La3 and La6": "3 Co at 3.18 to 3.39 Å, 4 Au at 3.21 to 3.65 Å and 8 La at 3.65 to 4.05 Å", "La4 and La5": "3 Co at 2.90 to 3.08 Å, 3 Au at 3.10 to 3.13 Å and 8 La at 3.40 to 4.05 Å", "Co1 and Co2": "1 Co at 2.25 Å and 8 La at 2.90 to 3.39 Å", "Au1 and Au2": "8 La at 3.10 to 3.65 Å and 1 Au at 3.21 to 3.22 Å"}, "lowest_mixture_of_other_formulas": [{"formula": "LaCo", "space_group": "P6_3/mmc", "share_of_atoms": 0.444, "formation_energy_eV_per_atom": -0.07, "structure_is_from": "our own calculations"}, {"formula": "La2Au", "space_group": "Pnma", "share_of_atoms": 0.333, "formation_energy_eV_per_atom": -0.632, "structure_is_from": "the Materials Project"}, {"formula": "LaAu", "space_group": "Cmcm", "share_of_atoms": 0.222, "formation_energy_eV_per_atom": -0.9, "structure_is_from": "the Materials Project"}], "energy_above_that_mixture_meV_per_atom": 93}, "structure": {"cell": {"a": 7.635, "b": 7.696, "c": 8.712, "alpha": 90.15, "beta": 111.36, "gamma": 90.01}, "sites": [["La", "1a", 0, 0, 0], ["La", "1e", 0.5, 0.5, 0], ["La", "2i", 0.0563, 0.3237, 0.7116], ["La", "2i", 0.2291, 0.8226, 0.7598], ["La", "2i", 0.2717, 0.3212, 0.2394], ["La", "2i", 0.4409, 0.8231, 0.288], ["Co", "2i", 0.1042, 0.602, 0.9968], ["Co", "2i", 0.3968, 0.1007, 0.0074], ["Au", "2i", 0.17, 0.0277, 0.436], ["Au", "2i", 0.33, 0.5256, 0.5654]], "relaxed_in": "r²SCAN", "before_relaxation": {"source": "a calculated one from the Alexandria database", "space_group": "Cmce", "cell": {"a": 15.864, "b": 7.713, "c": 7.713}, "sites": [["La", "4a", 0, 0, 0], ["La", "16g", 0.1251, 0.1748, 0.3266], ["Co", "8f", 0, 0.1221, 0.6204], ["Au", "8d", 0.2129, 0, 0]]}}, "notes_on_the_results": {"notes": ["The crystal's structure is within 0.1 Å of space group P2_1/c.", "The crystal's relaxation began in space group Cmce with 18 atoms in the primitive cell, and didn't keep that symmetry."]}, "run_times": {"relaxation_and_ground_state": ["The learned potential PET-OMat, first guess at the structure, which DFT may not use (18 atoms): 6 s on 4 vCPUs (AMD EPYC).", "Our DFT code, r²SCAN single point, 2 runs (18 atoms): 42 s (90 k-points, light settings) and 86 s (3×3×3 k-mesh, spin-polarised) on 4 vCPUs (Intel Xeon).", "Our DFT code, r²SCAN single point, 17 runs (spin-polarised): from 17 s (18 atoms, 96 k-points, light settings) to 2.0 min (36 atoms, 72 k-points, light settings) on 16 vCPUs, summing to 20 min.", "Our DFT code, r²SCAN relaxation, 4 runs (spin-polarised): from 2.1 min (36 atoms, 96 k-points, 2 steps) to 5.4 min (18 atoms, 90 k-points, 14 steps) on 16 vCPUs, summing to 15 min.", "Our DFT code, r²SCAN single point (18 atoms, 90 k-points, spin-polarised, light settings): 2.1 min on 16 vCPUs (Intel Xeon).", "Our DFT code, r²SCAN single point (36 atoms, 72 k-points, spin-polarised, light settings): 33 min on 32 vCPUs (Intel Xeon).", "Our DFT code, r²SCAN single point with band energies (36 atoms, 96 k-points, bands at 184 k-points, spin-polarised): 11 min on 16 vCPUs (Intel Xeon).", "Our DFT code, r²SCAN single point with density of states (36 atoms, 24 k-points, 192-point k-mesh for the density of states, spin-polarised): 4.0 min on 16 vCPUs (Intel Xeon).", "Our DFT code, r²SCAN+SOC single point with density of states (36 atoms, 24 k-points, 192-point k-mesh for the density of states): 22 min on 16 vCPUs (Intel Xeon).", "Together these used 38 vCPU-hours."]}}